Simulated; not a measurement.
{"series": "Ions by the loss of py from MCl4(py), in the gas", "what_changes": "the central atom, M", "about": "These values are gathered from the members' own records, and the series may have further members that aren't given here. A pair of members is compared in the methods that have both. The methods disagree on it if two put it in opposite orders, each by more than any stated margin, and it's otherwise too close to tell if one is within that margin. Signs are counted likewise. A percentage is null where the mean size is within the margin. Agreement between methods doesn't show that they're right.", "quantities": [{"quantity": "the threshold at 0 K of dissociative ionisation, in eV", "methods_and_checks": ["A threshold is the least energy that an electron has to bring for the parts at rest, with no barrier or resonance calculated, and a negative one means that the step gives out energy. Single points in PySCF, in a triple-zeta basis with diffuse functions (quadruple zeta for CCSD(T)), on ωB97X-D3(BJ) structures, with a shared spin–orbit shift and, unless the value is vertical, zero-point energy. A member may never have been made. Each ion has the lowest form that any start reached. Other isomers weren't searched for, and may lie lower. The check that follows covers only the members that are marked as within it. On 16 measured thresholds of dissociative ionisation (of halomethanes, three hydrides and three carbonyls), ωB97M-V is off by a mean of 0.25 eV (2.1%), which passes the limit of 3% that was set beforehand, as do its trends."], "members": [{"member": "e⁻ + TiCl4(py) → TiCl4⁺ + pyridine + 2 e⁻", "ωB97M-V": 11.97, "PBE0-D3(BJ)": 11.82, "r²SCAN-D4": 11.76, "B2GP-PLYP-D3(BJ)": 12.02}, {"member": "e⁻ + ZrCl4(py) → ZrCl4⁺ + pyridine + 2 e⁻", "ωB97M-V": 12.28, "PBE0-D3(BJ)": 12.07, "r²SCAN-D4": 12.01, "B2GP-PLYP-D3(BJ)": 12.37}, {"member": "e⁻ + HfCl4(py) → HfCl4⁺ + pyridine + 2 e⁻", "ωB97M-V": 12.44, "PBE0-D3(BJ)": 12.22, "r²SCAN-D4": 12.17, "B2GP-PLYP-D3(BJ)": 12.53}, {"member": "e⁻ + GeCl4(py) → GeCl4⁺ + pyridine + 2 e⁻", "ωB97M-V": 11.49, "PBE0-D3(BJ)": 11.32, "r²SCAN-D4": 11.26, "B2GP-PLYP-D3(BJ)": 11.54}, {"member": "e⁻ + SnCl4(py) → SnCl4⁺ + pyridine + 2 e⁻", "ωB97M-V": 11.93, "PBE0-D3(BJ)": 11.74, "r²SCAN-D4": 11.71, "B2GP-PLYP-D3(BJ)": 11.99}], "agreement": {"margin": 0.05, "all methods": {"on_each_member's_sign": {"agree": 5, "disagree": 0}, "on_each_pair's_order": {"agree": 9, "disagree": 0, "too_close_to_tell": 1}}, "PBE0-D3(BJ) against ωB97M-V": {"on_each_member's_sign": {"agree": 5, "disagree": 0}, "on_each_pair's_order": {"agree": 9, "disagree": 0, "too_close_to_tell": 1}, "mean_difference": -0.188, "mean_absolute_difference_as_percent_of_the_mean_size": 1.6, "mean_absolute_difference_in_changes_between_members_as_percent_of_their_mean_size": 8.0}, "r²SCAN-D4 against ωB97M-V": {"on_each_member's_sign": {"agree": 5, "disagree": 0}, "on_each_pair's_order": {"agree": 9, "disagree": 0, "too_close_to_tell": 1}, "mean_difference": -0.24, "mean_absolute_difference_as_percent_of_the_mean_size": 2.0, "mean_absolute_difference_in_changes_between_members_as_percent_of_their_mean_size": 7.6}, "B2GP-PLYP-D3(BJ) against ωB97M-V": {"on_each_member's_sign": {"agree": 5, "disagree": 0}, "on_each_pair's_order": {"agree": 9, "disagree": 0, "too_close_to_tell": 1}, "mean_difference": 0.068, "mean_absolute_difference_as_percent_of_the_mean_size": 0.6, "mean_absolute_difference_in_changes_between_members_as_percent_of_their_mean_size": 5.3}}}, {"quantity": "the threshold at 0 K of dissociative attachment, with the electron on what remains, in eV", "methods_and_checks": ["A threshold is the least energy that an electron has to bring for the parts at rest, with no barrier or resonance calculated, and a negative one means that the step gives out energy. Single points in PySCF, in a triple-zeta basis with diffuse functions (quadruple zeta for CCSD(T)), on ωB97X-D3(BJ) structures, with a shared spin–orbit shift and, unless the value is vertical, zero-point energy. A member may never have been made. Each ion has the lowest form that any start reached. Other isomers weren't searched for, and may lie lower. Thresholds of attachment aren't checked against measurements."], "members": [{"member": "e⁻ + TiCl4(py) → TiCl4⁻ + pyridine", "ωB97M-V": -2.46, "PBE0-D3(BJ)": -2.17, "r²SCAN-D4": -1.8, "B2GP-PLYP-D3(BJ)": -1.91}, {"member": "e⁻ + ZrCl4(py) → ZrCl4⁻ + pyridine", "ωB97M-V": -0.7, "PBE0-D3(BJ)": -0.63, "r²SCAN-D4": -0.58, "B2GP-PLYP-D3(BJ)": -0.45}, {"member": "e⁻ + HfCl4(py) → HfCl4⁻ + pyridine", "ωB97M-V": -0.15, "PBE0-D3(BJ)": -0.14, "r²SCAN-D4": -0.15, "B2GP-PLYP-D3(BJ)": 0.05}, {"member": "e⁻ + GeCl4(py) → GeCl4⁻ + pyridine", "ωB97M-V": -1.77, "PBE0-D3(BJ)": -1.81, "r²SCAN-D4": -1.89, "B2GP-PLYP-D3(BJ)": -1.65}, {"member": "e⁻ + SnCl4(py) → SnCl4⁻ + pyridine", "ωB97M-V": -1.77, "PBE0-D3(BJ)": -1.83, "r²SCAN-D4": -1.88, "B2GP-PLYP-D3(BJ)": -1.71}], "agreement": {"margin": 0.05, "all methods": {"on_each_member's_sign": {"agree": 4, "disagree": 0, "too_close_to_tell": 1}, "on_each_pair's_order": {"agree": 7, "disagree": 2, "too_close_to_tell": 1}}, "PBE0-D3(BJ) against ωB97M-V": {"on_each_member's_sign": {"agree": 5, "disagree": 0}, "on_each_pair's_order": {"agree": 9, "disagree": 0, "too_close_to_tell": 1}, "mean_difference": 0.054, "mean_absolute_difference_as_percent_of_the_mean_size": 6.9, "mean_absolute_difference_in_changes_between_members_as_percent_of_their_mean_size": 14.2}, "r²SCAN-D4 against ωB97M-V": {"on_each_member's_sign": {"agree": 5, "disagree": 0}, "on_each_pair's_order": {"agree": 7, "disagree": 2, "too_close_to_tell": 1}, "mean_difference": 0.11, "mean_absolute_difference_as_percent_of_the_mean_size": 14.7, "mean_absolute_difference_in_changes_between_members_as_percent_of_their_mean_size": 31.5}, "B2GP-PLYP-D3(BJ) against ωB97M-V": {"on_each_member's_sign": {"agree": 4, "disagree": 0, "too_close_to_tell": 1}, "on_each_pair's_order": {"agree": 9, "disagree": 0, "too_close_to_tell": 1}, "mean_difference": 0.236, "mean_absolute_difference_as_percent_of_the_mean_size": 17.2, "mean_absolute_difference_in_changes_between_members_as_percent_of_their_mean_size": 19.5}}}]}